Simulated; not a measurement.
{"formula": "RbPaS3", "space_group": "Pm-3m", "property": "point defect", "of": {"defect": "Pa vacancy"}, "method": {"name": "HSE06 supercell at one k-point, with the atoms held where r²SCAN+rVV10 left them after a search in PBEsol, and corrected for its size", "program": "VASP 6.6.1, with our DFT code for the band gap and the permittivities, and pydefect 0.10.1 for the correction"}, "notes": ["Charges from +1 to −5 were calculated, in a supercell of 50 atoms whose images lie 11.7 Å apart. There, at one mean-value k-point, away from Γ, VASP relaxed 34 defect structures with PBEsol, and then, with r²SCAN+rVV10, the best at each charge that the defect held. A relaxation stops, often at its first step in the second functional, once it is predicted to gain under 4 meV more in the first or 8 meV in the second, and that gain is counted. One that runs out of steps may have up to 50 meV left. The size correction (after Kumagai and Oba) uses a static permittivity of 26.", "The remaining notes are on the crystal's structure and ground state.", "Few compounds of Pa have been made, so a missing competing phase is likelier than usual.", "The gap in r²SCAN+rVV10 is typically 20 to 30% too narrow, by our tests.", "With spin–orbit coupling a gap in r²SCAN+rVV10 is usually too narrow, so it needn't be nearer the real one than the gap without."], "caution": "Some of these results are doubtful; see the notes after them.", "structure": {"cell": {"a": 5.238}, "sites": [["Rb", "1a", 0, 0, 0], ["Pa", "1b", 0.5, 0.5, 0.5], ["S", "3c", 0, 0.5, 0.5]], "relaxed_in": "r²SCAN+rVV10", "starting_structure": "a calculated one from the Open Quantum Materials Database"}, "values": {"host_band_gap_eV": 2.12, "stable_charges": [1, 0, -1, -5], "transition_levels": [{"charges": "+1/0", "above_valence_band_eV": 0.53, "below_conduction_band_eV": 1.59}, {"charges": "0/-1", "above_valence_band_eV": 0.64, "below_conduction_band_eV": 1.49}, {"charges": "-1/-5", "above_valence_band_eV": 1.03, "below_conduction_band_eV": 1.09}]}, "ground_state": {"method": "r²SCAN+rVV10", "program": "our DFT code", "energy_above_hull_meV_per_atom": 0, "magnetic_order": "none"}, "notes_on_the_results": {"notes": ["VASP then ran HSE06 on eight of the defect's structures and on the perfect cell, with the atoms held. Those are the states that were stable in r²SCAN or might become so, and the hybrid hasn't tested any other charge. The valence-band top is the perfect cell's highest level, moved by r²SCAN's step from its k-point to the true top, and the gap of 2.1 eV is HSE06's by our DFT code. These values leave out spin–orbit coupling, which narrows the ground state's gap by 0.28 eV.", "As the Fermi level rises through the gap, the defect's charge goes from +1 to 0, then −1, then −5. (+1/0) lies 0.53 eV above the valence-band top and 1.59 eV below the conduction-band bottom. (0/−1) lies 0.64 eV above the valence-band top and 1.49 eV below the conduction-band bottom. (−1/−5) lies 1.03 eV above the valence-band top and 1.09 eV below the conduction-band bottom. It takes more than one electron at once (negative U), and there the charge −2 lies 0.35 eV higher, −3 lies 0.49 eV higher and −4 lies 0.49 eV higher.", "Counting from the valence-band top, the study from r²SCAN+rVV10's energies, in the same gap, has (+1/0) at 0.48 eV; (0/−1) at 0.72 eV; (−1/−5) at 0.99 eV.", "At a charge of −5, its 6 nearest S (at first 2.62 Å away) move about 0.1 Å outwards. At a charge of −1, one S atom nearby moves 3.4 Å, into the empty site, and then has 2 S at 2.09 Å. At a charge of 0, with one unpaired electron and 37% of the atoms' spin on one S, one S atom nearby moves 3.6 Å, into the empty site, and then has 2 S at 2.02 Å. At a charge of +1, one S atom nearby moves 3.3 Å, into the empty site, and then has 3 S at 2.09 Å.", "At a charge of −3 or above, the vacancy's holes can bond the anions around it in many ways. So further starting structures brought those anions together, or moved one towards the empty site. The most promising new structures, if any, were also relaxed in r²SCAN+rVV10, and count where it finds them clearly lower. A still lower one isn't ruled out. Much of the conduction-band bottom lies on Pa, whose 5f levels r²SCAN+rVV10 misplaces, so the defect's levels are less sure than usual. At a charge of −5 the correction for the cell's size is 2.8 eV. It takes the charge as a point, and hasn't been tested here at so high a charge, so what rests on that state is less sure than usual.", "At a charge of +1 it has in effect become S on Pa's site beside a vacancy of S. No barrier to that change was calculated, so a plain vacancy may persist, with other levels. Only the nearest neighbours are listed, so longer bonds may be left out.", "The charge 0 is stable by only 0.05 eV, which is within this method's error, so it may not be stable at all."], "on_the_method": {"known_error": "This sort of defect wasn't checked systematically, but donors' levels deeper than 0.1 eV were 0.3 eV from measured ones on average, and anion vacancies' 0.5 eV."}}, "run_times": {"this_property": ["Our DFT code, r²SCAN single point, 2 runs (5 atoms): 4 s (54 k-points) and 6 s (256 k-points) on 4 vCPUs (AMD EPYC).", "Our DFT code, r²SCAN single point with band energies, 3 runs (5 atoms): from 4 s (54 k-points, bands at 9 k-points) to 6 s (128 k-points, bands at 4 k-points) on 4 vCPUs, summing to 16 s.", "Our DFT code, HSE06 single point (5 atoms, 54 k-points): 8 s on 16 vCPUs (Intel Xeon).", "Our DFT code, r²SCAN DFPT Γ-point phonons, permittivity and Born charges with their ground state (5 atoms, 5×5×5 k-mesh, 6×6×6 k-mesh for the field's response in a reduced basis, 10×10×10 k-mesh for the sum of the electric susceptibility): 2.3 min on 4 vCPUs (Intel Xeon).", "pydefect, finite-size charge corrections, 53 runs: 1 to 4 s each on 4 vCPUs, summing to 2.0 min.", "Its runs, timed or not, include those on the perfect crystal, and the semilocal search for the defect's structures."]}}